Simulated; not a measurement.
{"formula": "Ca2PdPt3Ga4", "space_group": "P-4m2", "property": "Bader charges", "method": {"name": "r²SCAN, with Bader's analysis of the density", "program": "our DFT code", "known_error": "In our tests on over 100 crystals, our DFT code's and VASP's mean charges of an element differed by 0.01 e in the median, and by about 0.3 e at most, in perchlorates, where our DFT code's match a calculation with all the electrons."}, "notes": ["Sites are numbered by element in the order of the structure's list, and are given only where an element's atoms differ by 0.05 e or more.", "A Bader charge is not an oxidation state: in a salt it's usually smaller, and in an alloy it also counts how the atoms share the space.", "Our own script averages the atoms' charges, and gives any maximum of the density on a bond between two like atoms of a non-metal or metalloid to those atoms.", "Electrons between the atoms, as in an electride, count as an atom's unless the density has a maximum there.", "The values leave out spin–orbit coupling."], "values": {"mean_charges_e": {"Ca": 1.46, "Pd": -0.56, "Pt": -1.39, "Ga": 0.45}, "charges_of_unlike_sites_e": {"Pt1": -1.08, "Pt2": -1.55, "Ga1": 0.52, "Ga2": 0.53, "Ga3": 0.38}, "mean_basin_volumes_Å3": {"Ca": 13.6, "Pd": 20.4, "Pt": 26.5, "Ga": 14.9}}, "structure": {"cell": {"a": 4.188, "c": 10.636}, "sites": [["Ca", "2g", 0, 0.5, 0.2515], ["Pd", "1a", 0, 0, 0], ["Pt", "1b", 0.5, 0.5, 0], ["Pt", "2g", 0, 0.5, 0.6358], ["Ga", "1c", 0.5, 0.5, 0.5], ["Ga", "1d", 0, 0, 0.5], ["Ga", "2g", 0, 0.5, 0.8689]], "relaxed_in": "r²SCAN", "starting_structure": "a calculated one from the Alexandria database"}, "ground_state": {"method": "r²SCAN", "program": "our DFT code", "energy_above_hull_meV_per_atom": 0, "magnetic_order": "none"}, "run_times": {"this_property": ["Our DFT code, r²SCAN single point with Bader charges (10 atoms, 486 k-points): 50 s on 4 vCPUs (AMD EPYC)."]}}